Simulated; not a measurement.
{"formula": "Rb6AlSb3", "space_group": "P2_1/m", "property": "spin–orbit splittings at the band edges", "method": {"name": "r²SCAN with spin–orbit coupling", "program": "dft", "known_error": "In our tests on 11 semiconductors with no atom heavier than tellurium, r²SCAN's split-off energies were typically 5% under the measured ones (in Carrier and Wei, arXiv:cond-mat/0403409), while its gaps are usually too narrow, and its spin splittings have had only one test against measurement (Sakano et al., arXiv:1205.3005)."}, "notes": ["The bands, and so the gap, were made self-consistent with spin–orbit coupling, with no atom moved.", "The crystal has an inversion, which with time reversal keeps every level twofold, so no band's spins are split.", "Coordinates of k are in the reciprocal axes of the conventional cell.", "The remaining notes are on the crystal's structure and ground state.", "Without spin–orbit coupling, a narrow gap in r²SCAN+rVV10 of a compound of Sb, Te, Hg or Tl can be too wide as well as too narrow."], "values": {"r²SCAN_gap_without_the_coupling_eV": 0.77, "r²SCAN_gap_with_the_coupling_eV": 0.74, "valence_top_at": "zone-boundary point k = (0.5, 0, 0)", "conduction_bottom_at": "Γ", "valence_spin_splitting_meV": 0, "valence_spin_splitting_coefficient_α_eV_Å": 0, "conduction_spin_splitting_meV": 0, "conduction_spin_splitting_coefficient_α_eV_Å": 0}, "structure": {"cell": {"a": 10.561, "b": 6.207, "c": 12.325, "beta": 100.74}, "sites": [["Rb", "2e", 0.0408, 0.25, 0.0765], ["Rb", "2e", 0.0518, 0.25, 0.4517], ["Rb", "2e", 0.3669, 0.25, 0.9799], ["Rb", "2e", 0.3802, 0.25, 0.328], ["Rb", "2e", 0.4049, 0.25, 0.6334], ["Rb", "2e", 0.7467, 0.25, 0.216], ["Al", "2e", 0.8232, 0.25, 0.7196], ["Sb", "2e", 0.0737, 0.25, 0.7711], ["Sb", "2e", 0.6796, 0.25, 0.8765], ["Sb", "2e", 0.7114, 0.25, 0.5117]], "relaxed_in": "r²SCAN+rVV10", "starting_structure": "a measured one from the Crystallography Open Database"}, "ground_state": {"method": "r²SCAN+rVV10", "program": "dft", "energy_above_hull_meV_per_atom": 0, "magnetic_order": "none"}, "notes_on_the_results": {"notes": ["Without the coupling, neither edge is a threefold level that lies clear of the other bands, so no split-off energy is given."]}, "run_times": {"this_property": ["r²SCAN single point (20 atoms, 12 k-points): 16 s on 4 vCPUs (AMD EPYC).", "r²SCAN single point (20 atoms, 48 k-points): 14 s on 16 vCPUs (AMD EPYC).", "r²SCAN single point with band energies, 2 runs (20 atoms, 32 k-points): 18 s (bands at 20 k-points) and 35 s (bands at 77 k-points) on 16 vCPUs (AMD EPYC).", "r²SCAN+SOC single point with band energies (20 atoms, 24 k-points, with a search for the band edges over many further k-points): 32 s on 16 vCPUs (AMD EPYC).", "Together these used 27 vCPU-minutes."]}}